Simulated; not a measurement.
{"formula": "Hf2Co2Ni5", "space_group": "C2/m", "property": "plasma frequency and Fermi velocity", "method": {"name": "r²SCAN", "program": "The DFT code and BoltzTraP2 26.3.1", "known_error": "In our tests on 28 metals, its plasma frequencies missed the measured ones by 13% in the median and were mostly too high, most of all in the magnets Fe and FeSn, at 1.7 and 2.6 times the measured."}, "notes": ["BoltzTraP2 interpolated the bands from 2046 irreducible k-points. The sums over the Fermi surface are at 300 K, without spin–orbit coupling. The plasma frequency is Drude's, unscreened. All electrons are taken to have one mean free path λ, which isn't calculated. Correlations that make electrons heavier are left out.", "These are the figures of the magnetic order that is given, and can change much with that order.", "The remaining notes are on the crystal's structure and ground state.", "r²SCAN puts the magnetic metals Cr, Fe and Co too low in energy beside many of their compounds, so one that has been made can seem unstable, most of all where that element is among its competing phases.", "r²SCAN can give a metal moments that are too large, or that the real one lacks, and can choose the wrong order."], "caution": "The crystal's structure or ground state is in some doubt; see the notes after the results.", "values": {"plasma_frequency_eV": 2.54, "rms_fermi_velocity_1e5_m_per_s": 2.2, "resistivity_times_mean_free_path_1e-16_ohm_m2": 17.9, "lowest_plasma_frequency_eV": 2.28, "highest_plasma_frequency_eV": 2.93, "resistivity_times_mean_free_path_along_best_axis_1e-16_ohm_m2": 13.8, "resistivity_times_mean_free_path_along_worst_axis_1e-16_ohm_m2": 22.5}, "structure": {"cell": {"a": 4.6, "b": 8.156, "c": 6.283, "beta": 106.4}, "sites": [["Hf", "4i", 0.3911, 0, 0.7295], ["Co", "4e", 0.25, 0.25, 0], ["Ni", "2a", 0, 0, 0], ["Ni", "8j", 0.1339, 0.1645, 0.3462]], "relaxed_in": "r²SCAN", "starting_structure": "a calculated one, made by putting other elements into a structure from the Materials Project or the Crystallography Open Database and relaxing it with the learned potential PET-OMat"}, "ground_state": {"method": "r²SCAN", "program": "dft", "energy_above_hull_meV_per_atom": 43, "magnetic_order": "antiferromagnetic", "kind_of_order_is_decided_in_this_method": false}, "notes_on_the_results": {"notes": ["The plasma frequency is 2.93 eV normal to the bc plane, 2.35 along c and 2.28 along b, with a root mean square of 2.54. On their own k-mesh, these sums have 0.64 states per eV and atom at the Fermi level.", "The resistivity times λ is 13.8 × 10⁻¹⁶ Ω m² normal to the bc plane, 19.8 along c and 22.5 along b, with a harmonic mean of 17.9.", "The remaining notes are on the crystal's structure and ground state.", "The magnetic order is undecided, since the lowest states are too close to rank with confidence."]}, "run_times": {"this_property": ["r²SCAN single point with band energies, 19 runs (18 atoms, 384 k-points, spin-polarised): from 47 s (bands at 160 k-points) to 1.9 min (bands at 230 k-points) on 16 vCPUs (AMD EPYC), summing to 26 min.", "BoltzTraP2, band interpolation and Boltzmann transport, 4 runs (18 atoms, 26 bands): from 5 s (95 irreducible k-points) to 21 s (2,046 irreducible k-points) on 4 vCPUs (AMD EPYC), summing to 40 s.", "Together these used 7.1 vCPU-hours."]}}